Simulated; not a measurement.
{"formula": "Cs2Bi2Al2O7", "space_group": "P-3m1", "property": "relaxed structure and formation energy", "method": {"name": "r²SCAN", "program": "dft", "known_error": "On oxides and halides in our tests, it missed measured formation enthalpies by 0.07 eV per atom and volumes by 1% on average. Its competing phases and elements may have used any of our builds. Put on one zero, their energies agreed within 0.13 meV per atom in nine of ten, but about one magnetic run in fifty ended in another state."}, "notes": ["A learned potential took the relaxation's first steps, and DFT finished it. No distortion of lower symmetry was looked for, except any that an order of spins or orbitals brings, so the crystal may be unstable against one.", "The values with spin–orbit coupling rest on a further run, with no atom moved. All the others leave it out. In our tests on four compounds of Pb, formation energies lay 0.12 eV per atom below measured enthalpies on average without the coupling, and 0.03 below with it.", "The hull is built from a list of measured and predicted phases of these elements, in the same method. Most of those were relaxed by a learned potential and then loosely by DFT, which in a few left the potential's cell as it was.", "Without spin–orbit coupling, which lowers free atoms of Tl, Pb, Bi and Po, the cohesive energy is too high.", "A label such as O1 counts that element's sites, in the structure's order.", "The formation energy is relative to bcc Cs, rhombohedral Bi, fcc Al and O₂ molecules.", "Our list of phases has no other structure of this formula, so none was compared."], "values": {"formation_energy_eV_per_atom": -2.21, "energy_above_hull_meV_per_atom": 0, "cohesive_energy_eV_per_atom": 4.75, "band_gap_eV": 3.81, "gap_is_direct": false, "least_direct_gap_eV": 3.95, "density_g_per_cm3": 5.41, "volume_Å3_per_atom": 20.07, "magnetic_order": "none", "formation_energy_with_spin_orbit_eV_per_atom": -2.155, "band_gap_with_spin_orbit_eV": 3.75, "least_direct_gap_with_spin_orbit_eV": 3.87, "dimensions_of_bonding": 3, "is_polar": false, "nearest_neighbours_Å": {"Al–O": 1.73, "Bi–O": 2.06, "Cs–O": 3.17}, "neighbours": {"Cs": "9 O (6 at 3.17 and 3 at 3.36 Å)", "Bi": "3 O at 2.06 Å [BiO₃ trigonal pyramid]", "Al": "4 O (1 at 1.73 and 3 at 1.77 Å) [AlO₄ tetrahedron]", "O1": "2 Al at 1.73 Å (180° apart)", "O2": "1 Al at 1.77 Å, 1 Bi at 2.06 Å (Al–O–Bi 125°) and 3 Cs (2 at 3.17 and 1 at 3.36 Å)"}, "shortest_distances_of_other_pairs_Å": {"Bi–Al": 3.4, "Al–Al": 3.46, "Cs–Cs": 3.75, "Cs–Al": 3.85}, "lowest_mixture_of_other_formulas": [{"formula": "Cs2Bi4O7", "space_group": "C2/c", "share_of_atoms": 0.4, "formation_energy_eV_per_atom": -1.412, "structure_is_from": "the Materials Project"}, {"formula": "CsAlO2", "space_group": "Fd-3m", "share_of_atoms": 0.369, "formation_energy_eV_per_atom": -2.773, "structure_is_from": "the Materials Project"}, {"formula": "Bi2Al4O9", "space_group": "Pbam", "share_of_atoms": 0.231, "formation_energy_eV_per_atom": -2.661, "structure_is_from": "the Materials Project"}], "energy_above_that_mixture_meV_per_atom": -7}, "structure": {"cell": {"a": 5.831, "c": 8.864}, "sites": [["Cs", "2d", "1/3", "2/3", 0.4068], ["Bi", "2d", "1/3", "2/3", 0.8623], ["Al", "2c", 0, 0, 0.1951], ["O", "1a", 0, 0, 0], ["O", "6i", 0.1639, 0.8361, 0.7333]], "relaxed_in": "r²SCAN", "before_relaxation": {"source": "a calculated one, made by putting other elements into a structure from the Materials Project or the Crystallography Open Database and relaxing it with the learned potential PET-OMat", "space_group": "P-3m1", "cell": {"a": 5.913, "c": 9.153}, "sites": [["Cs", "2d", "1/3", "2/3", 0.4016], ["Bi", "2d", "1/3", "2/3", 0.8618], ["Al", "2c", 0, 0, 0.1906], ["O", "1a", 0, 0, 0], ["O", "6i", 0.1624, 0.8376, 0.7366]]}}, "notes_on_the_results": {"notes": ["Through its 3 O, Bi shares corners with 3 Al. Through its 4 O, Al shares corners with 3 Bi and 1 Al (Al–O–Al 180°). That count leaves out Cs.", "The relaxed crystal is itself among the listed phases, one from OQMD.", "No moments survive from a start with parallel spins.", "The band gap is indirect, from Γ to K. The least direct gap lies at K.", "Without spin–orbit coupling, a wide gap in r²SCAN of an oxide of Bi is typically within about 10% of the measured edge of absorption."]}, "run_times": {"relaxation_and_ground_state": ["r²SCAN single point, 3 runs (13 atoms): from 6 s (240 k-points) to 8 s (36 k-points) on 4 vCPUs, summing to 21 s.", "r²SCAN relaxation (13 atoms, 36 k-points, 5 steps): 6 s on 4 vCPUs (AMD EPYC).", "r²SCAN single point with band energies, 2 runs (13 atoms, 36 k-points): 16 s (bands at 8 k-points) and 42 s (bands at 47 k-points) on 4 vCPUs (Intel Xeon).", "r²SCAN+SOC single point with band energies (13 atoms, 36 k-points, bands at 11 k-points): 6 s on 16 vCPUs (AMD EPYC).", "Together these used 7.3 vCPU-minutes."]}}